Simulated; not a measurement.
{"formula": "In4AsSe3", "space_group": "I4/mmm", "property": "electric field gradients and quadrupole couplings", "method": {"name": "r²SCAN+rVV10", "program": "dft", "known_error": "In our tests on 74 crystals, 83 quadrupole couplings of various elements lay typically 10% from the measured ones, and within 25% four times in five, though small ones can be far off."}, "notes": ["Spin–orbit coupling is left out, which can move the gradients at and beside In. In our tests it moved some heavy elements' by next to nothing, and Bi's in Bi₂Se₃ by over half."], "caution": "Some of these results are doubtful; see the notes after them.", "values": {"sites": null}, "structure": {"cell": {"a": 5.763, "c": 11.574}, "sites": [["In", "4c", 0, 0.5, 0], ["In", "4e", 0, 0, 0.2434], ["As", "2a", 0, 0, 0], ["Se", "2b", 0, 0, 0.5], ["Se", "4d", 0, 0.5, 0.25]], "relaxed_in": "r²SCAN+rVV10", "starting_structure": "a calculated one from the Alexandria database"}, "ground_state": {"method": "r²SCAN+rVV10", "program": "dft", "energy_above_hull_meV_per_atom": 80, "magnetic_order": "none"}, "notes_on_the_results": {"notes": ["The gradients are for atoms at rest. Vzz is the tensor's principal value of largest size, in 10²¹ V/m², and η its asymmetry. C_Q is the size of eQVzz/h, for ⁷⁵As, which has spin 3/2 and Q = +311 mb (Stone, IAEA, INDC(NDS)-0833, 2021). A site's number counts its element's sites in the structure's order. None is given as a value, since a gradient at As didn't settle.", "The gradient at As didn't settle, since its Vzz of about +0.61 changes by 0.24 on a coarser mesh of k-points.", "Vzz at other sites: In1 −6.92, In2 −3.32, Se1 +1.88, Se2 −1.15. Vzz at Se2 is unsure, since it changes much with the k-points.", "At another element's site that isn't called unsure, a coarser mesh of k-points may change the gradient by up to a quarter, or by 0.04 × 10²¹ V/m² where it is small."]}, "run_times": {"this_property": ["r²SCAN+rVV10 single point with electric field gradients, 2 runs (8 atoms): 9 s (972 k-points) and 17 s (2,025 k-points) on 16 vCPUs (AMD EPYC)."]}}